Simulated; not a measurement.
{"formula": "Zn2SnSiN4", "space_group": "Pmn2_1", "property": "point defect", "of": {"defect": "Sb on Sn's site"}, "method": {"name": "DD-RSH-CAM supercell at one k-point, with the atoms held where r²SCAN left them after a search in PBEsol, and corrected for its size", "program": "VASP 6.6.1, with our DFT code for the band gap and the permittivities, and pydefect 0.10.1 for the correction", "known_error": "Seventeen donors' levels were 0.19 eV from measured ones on average, but the six deeper than 0.1 eV were 0.4 off and the worst 1.7."}, "notes": ["Charges from +1 to −1 were calculated, in a supercell of 64 atoms whose images lie 10.0 Å apart. There, at one mean-value k-point, away from Γ, VASP relaxed eleven defect structures with PBEsol, and then, with r²SCAN, the best at each charge that the defect held. A relaxation stops, often at its first step in the second functional, once it is predicted to gain under 4 meV more in the first or 8 meV in the second, and that gain is counted. One that runs out of steps may have up to 50 meV left. The size correction (after Kumagai and Oba) uses a static permittivity of 9.6 to 11.1 by axis.", "VASP then ran DD-RSH-CAM on four of the defect's structures and on the perfect cell, with the atoms held. Those are the states that were stable in r²SCAN or might become so, and the hybrid hasn't tested any other charge. The valence-band top is the perfect cell's highest level, moved by r²SCAN's step from its k-point to the true top, and the gap of 3.0 eV is DD-RSH-CAM's by our DFT code. These values leave out spin–orbit coupling, which hardly changes the ground state's gap. DD-RSH-CAM's share of exact exchange falls from 100% at short range to 18% at long range, which is the inverse of the crystal's electronic permittivity, and is half way between at 0.3 Å.", "Only the nearest neighbours are listed, so longer bonds may be left out.", "The remaining notes are on the crystal's structure and ground state.", "The gap in r²SCAN is typically 20 to 30% too narrow, by our tests."], "caution": "Some of these results are doubtful; see the notes after them.", "values": {"host_band_gap_eV": 3.01, "stable_charges": [1, 0], "further_charges_may_be_stable": true, "transition_levels": [{"charges": "+1/0", "above_valence_band_eV": null, "below_conduction_band_eV": null}]}, "structure": {"cell": {"a": 6.348, "b": 5.623, "c": 5.256}, "sites": [["Zn", "4b", 0.2486, 0.1654, 0], ["Sn", "2a", 0, 0.347, 0.5001], ["Si", "2a", 0, 0.6733, 0.0013], ["N", "2a", 0, 0.3771, 0.8934], ["N", "2a", 0, 0.6765, 0.3331], ["N", "4b", 0.2246, 0.8224, 0.8881]], "relaxed_in": "r²SCAN", "starting_structure": "a calculated one from the Alexandria database"}, "ground_state": {"method": "r²SCAN", "program": "our DFT code", "energy_above_hull_meV_per_atom": 21, "magnetic_order": "none"}, "notes_on_the_results": {"notes": ["As the Fermi level rises through the gap, the defect's charge goes from +1 to 0. (+1/0) isn't settled: at a charge of 0, the study in r²SCAN, with self-interaction taken out, traps its electron, and the hybrid binds it less than that study does, and by under 0.6 eV if at all, on a structure from that study. It isn't known whether the defect can turn negative.", "Counting from the valence-band top, the study from r²SCAN's energies, in HSE06's gap of 2.6 eV, has (+1/0) at 2.23 eV. That puts (+1/0) 0.33 eV below HSE06's conduction-band bottom. That study's energy at a charge of 0 isn't plain r²SCAN's, whose self-interaction tends to spread a carrier. The trapped electron's energy is taken from its orbital, as calculated in the same structure without that carrier. Not all of that study's levels are settled.", "At a charge of +1, it has 4 N at 2.00 to 2.03 Å, where Sn had 4 N at 2.05 to 2.08 Å.", "With self-interaction taken out, the study in r²SCAN traps an electron 0.33 eV from the conduction-band bottom, at a charge of 0. Methods can differ by half an eV or more on such a carrier, even on one structure.", "These further numbers aren't settled. A state at a charge of 0 isn't counted, since a carrier is bound less than in r²SCAN with its self-interaction taken out. If it is counted, then by DD-RSH-CAM's own states, at +1, 0 and −1, (+1/0) lies 0.03 eV inside the conduction band.", "No starting structure put a second electron into the first one's distortion, so a state with two may lie lower than any here, which would deepen its level or add one."]}, "run_times": {"this_property": ["Our DFT code, r²SCAN DFPT permittivity and Born charges with their ground state (16 atoms, 96 k-points, further k-points of its own for the field's response): 44 s on 16 vCPUs (AMD EPYC).", "Our DFT code, RPA@r²SCAN dielectric matrix at one q-point with its ground state (16 atoms, 2 k-points, 783 empty bands, 150 eV screening cutoff): 11 s on 16 vCPUs (Intel Xeon).", "Our DFT code, DD-RSH-CAM single point (16 atoms, 54 k-points): 57 s on 16 vCPUs (Intel Xeon).", "Our DFT code, r²SCAN single point (16 atoms, 48 k-points): 18 s on 4 vCPUs (Intel Xeon Platinum 8124M).", "Our DFT code, HSE06 single point (16 atoms, 54 k-points): 41 s on 16 vCPUs (AMD EPYC).", "Our DFT code, r²SCAN single point with band energies (16 atoms, 108 k-points, bands at 4 k-points): 18 s on 4 vCPUs (AMD EPYC).", "Our DFT code, r²SCAN DFPT Γ-point phonons, permittivity and Born charges with their ground state (16 atoms, 96 k-points, further k-points of its own for the field's response): 69 s on 16 vCPUs (AMD EPYC).", "pydefect, finite-size charge corrections, 19 runs: 2 to 3 s each on 4 vCPUs, summing to 42 s.", "Its runs, timed or not, include those on the perfect crystal, and the semilocal search for the defect's structures."]}}